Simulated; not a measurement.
{"formula": "Cs2YPu3O12", "space_group": "C2/m", "property": "refractive index and optical absorption", "method": {"name": "r²SCAN by independent particles, moved to HSE06's gap, without excitons, local fields, phonons or spin–orbit coupling", "program": "dft", "known_error": "We have no test on magnets, and in our tests on 54 other crystals with direct gaps over 1.2 eV, it missed the refractive index measured below the gap by 3% on average."}, "notes": ["Spin–orbit coupling, which is left out, splits a partly filled f shell, and may change the gap and this spectrum markedly.", "The onsets share the error of HSE06's gap. We have no test on such magnets, and in our tests on four magnetic dioxides of actinides HSE06 missed the measured gap by 0.3 eV on average.", "The remaining notes are on the crystal's structure and ground state.", "A partly filled 5f shell has several states in r²SCAN, and a calculation can end in one that is up to 0.1 eV per atom above the lowest, with another gap and another ranking of the magnetic orders. An order of the 5f electrons can distort a crystal far more here than it really does: in our tests it strained a cubic one by 3.5%.", "r²SCAN puts the filled 5f levels of plutonium too high and the empty ones too low, so the real gap may be much wider than r²SCAN's, as it was by 1.5 to 2 eV in our tests of three dioxides.", "With spin–orbit coupling a gap in r²SCAN is usually too narrow, so it needn't be nearer the real one than the gap without.", "r²SCAN can choose the wrong magnetic order, or give one to a crystal that really has none."], "caution": "Some of these results are doubtful; see the notes after them.", "values": {"refractive_index_at_long_wavelengths": 2.14, "electronic_permittivity": 4.59, "refractive_index_at_589_nm": 2.4, "refractive_index_at_589_nm_by_polarisation": {"at 26° from a": 2.15, "at 58° from c": 2.31, "along b": 2.7}, "birefringence_at_long_wavelengths": 0.196, "birefringence_at_589_nm": 0.552, "abbe_number": null, "onset_of_direct_absorption_at_1_per_μm_eV": 2.3, "onset_above_band_gap_eV": 0.1, "onset_of_direct_absorption_at_10_per_μm_eV": 2.43, "direct_absorption_at_589_nm_per_μm": 0, "efficiency_of_an_ideal_solar_cell_0.5_μm_thick_by_direct_absorption_percent": 15.8}, "structure": {"cell": {"a": 13.16, "b": 7.91, "c": 7.732, "beta": 122.88}, "sites": [["Cs", "4i", 0.3728, 0, 0.6044], ["Y", "2a", 0, 0, 0], ["Pu", "2c", 0, 0, 0.5], ["Pu", "4e", 0.25, 0.25, 0], ["O", "4i", 0.0693, 0, 0.3334], ["O", "4i", 0.3131, 0, 0.0755], ["O", "8j", 0.1178, 0.1831, 0.6792], ["O", "8j", 0.1373, 0.2044, 0.0739]], "relaxed_in": "r²SCAN", "starting_structure": "a calculated one from the Alexandria database"}, "ground_state": {"method": "r²SCAN", "program": "dft", "energy_above_hull_meV_per_atom": 78, "magnetic_order": "ferromagnetic", "kind_of_order_is_decided_in_this_method": false}, "notes_on_the_results": {"notes": ["Every transition is moved up by 1.46 eV, which makes the least direct gap 2.25 eV, as in HSE06. The band gap in HSE06 is 2.20 eV, and without phonons nothing is absorbed between the two.", "The transition across r²SCAN's least direct gap, at Γ, is forbidden or nearly so: its Kane energy 2|p|²/m is under 0.01 eV. No transition at that point up to 3.0 eV higher has a mean Kane energy of 1 eV.", "Some polarisation reaches 1 per μm at 2.29 eV, and at 2.69 eV all of them do, a spread of 0.40 eV. The first polarisation lies along b and the last at 28° from a, 90° apart.", "Up to 9 eV, the mean ε₂, smoothed by 0.1 eV, has peaks of 2.5 at 2.5 eV, 3.7 at 4.1 eV and 3.9 at 7.3 eV.", "The mean index doesn't rise from 656 nm to 486, where it is 2.31 and 2.30, so it has no Abbe number.", "Sunlight (AM1.5G) offers 10.5 mA/cm² above the band gap of 2.20 eV, of which a film 500 nm thick on a mirror, with no reflection at its front, absorbs 9.0. With only the radiative loss of a perfect absorber with that gap, a film's efficiency would be 15.8%. That is as uncertain as the absorption near the edge.", "The shift exceeds the gap that it corrects, so the strength of the absorption near the edge is uncertain. Where that absorption is strong, the index is uncertain too, even at long wavelengths. In a magnet one shift for all transitions is crude, and those within an ion's own shell, which colour many such crystals, are missing. With Pu, spin–orbit coupling could lower the edge by anything from almost nothing to about 1.2 eV, and no value from this spectrum is corrected for that. If p, d or f levels of Pu form a band edge, spin–orbit coupling mixes them, which can brighten a weak or forbidden transition, though not one that parity forbids, and can shrink the spread between polarisations. r²SCAN misplaces the f levels of Pu, so the transitions from or to them are unreliable.", "The remaining notes are on the crystal's structure and ground state.", "The crystal's relaxation began in space group R-3m with 18 atoms in the primitive cell, and didn't keep that symmetry.", "The ground state's moments on plutonium are the spins alone, without the orbital moments that spin–orbit coupling brings. The real moments on plutonium, and their order, may be quite different, or they may vanish.", "The magnetic order is undecided, since an order that lay near or below parallel spins in rougher runs has no final run on this structure."]}, "run_times": {"this_property": ["HSE06 single point with band energies, 2 runs (18 atoms, 3×3×3 k-mesh, bands at 7 k-points, spin-polarised): 8.1 to 14 min each on 16 vCPUs (Intel Xeon).", "PBEsol+U single point, 2 runs (18 atoms, 2×2×2 k-mesh, spin-polarised): 27 to 36 s each on 4 vCPUs (Intel Xeon).", "PBEsol+U search for the lowest filling of the orbitals (18 atoms, 2×2×2 k-mesh, spin-polarised, light settings): 2.6 min on 4 vCPUs (Intel Xeon).", "r²SCAN single point with independent-particle optics, 2 runs (18 atoms, 5×5×5 k-mesh, spin-polarised): 82 s (1 k-point for the optics, 66 empty bands) and 16 min (108 empty bands, k·p interpolation between the k-points) on 16 vCPUs (Intel Xeon).", "Together these used 11 vCPU-hours."]}}